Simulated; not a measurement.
{"formula": "NiS", "space_group": "R3m", "property": "plasma frequency and Fermi velocity", "method": {"name": "r²SCAN", "program": "The DFT code and BoltzTraP2 26.3.1", "known_error": "In our tests on 28 metals, its plasma frequencies missed the measured ones by 13% in the median and were mostly too high, most of all in the magnets Fe and FeSn, at 1.7 and 2.6 times the measured."}, "notes": ["BoltzTraP2 interpolated the bands from 146 irreducible k-points. The sums over the Fermi surface are at 300 K, without spin–orbit coupling. The plasma frequency is Drude's, unscreened. All electrons are taken to have one mean free path λ, which isn't calculated. Correlations that make electrons heavier are left out.", "These are the figures of the magnetic order that is given, and can change much with that order.", "The remaining notes are on the crystal's structure and ground state.", "A real form can lie above another if it is made at high pressure or temperature. DFT can also misrank two forms, as r²SCAN puts rutile above anatase, and hcp Co above bcc.", "Without a U, r²SCAN can turn an insulating sulfide or selenide with moments into a metal, as r²SCAN did GaV₄S₈ in our tests, though most such metals had no gap in HSE06 either."], "caution": "Some of these results are doubtful; see the notes after them.", "values": {"plasma_frequency_eV": 3.02, "rms_fermi_velocity_1e5_m_per_s": 3.52, "resistivity_times_mean_free_path_1e-16_ohm_m2": 20.4, "lowest_plasma_frequency_eV": 1.34, "highest_plasma_frequency_eV": 4.88, "resistivity_times_mean_free_path_along_best_axis_1e-16_ohm_m2": 8.18, "resistivity_times_mean_free_path_along_worst_axis_1e-16_ohm_m2": 79.8}, "structure": {"cell": {"a": 9.562, "c": 3.153}, "sites": [["Ni", "9b", 0.0874, 0.9126, 0], ["S", "9b", 0.2213, 0.7787, 0.1419]], "relaxed_in": "r²SCAN", "starting_structure": "a measured one from the Crystallography Open Database"}, "ground_state": {"method": "r²SCAN", "program": "dft", "energy_above_hull_meV_per_atom": 32, "magnetic_order": "antiferromagnetic"}, "notes_on_the_results": {"notes": ["The plasma frequency is 1.34 eV in the ab plane and 4.88 along c, with a root mean square of 3.02.", "The resistivity times λ is 79.8 × 10⁻¹⁶ Ω m² in the ab plane and 8.18 along c, with a harmonic mean of 20.4.", "Its free electrons move almost only along one direction. Such a metal often opens a gap by a Peierls distortion, which needs a larger cell or less symmetry than the relaxation allows.", "The remaining notes are on the crystal's structure and ground state.", "The crystal lies 32 meV per atom above another structure of this formula, a measured one (COD 9009240) in space group P6_3/mmc.", "DFT often gives a metal weak moments that the real one lacks, so this one's may not be real."]}, "run_times": {"this_property": ["r²SCAN single point with band energies, 3 runs (12 atoms, 640 k-points, spin-polarised): from 60 s (bands at 65 k-points) to 1.9 min (bands at 146 k-points) on 16 vCPUs (AMD EPYC), summing to 4.4 min.", "BoltzTraP2, band interpolation and Boltzmann transport, 2 runs (12 atoms, 10 bands): 3 s (65 irreducible k-points) and 3 s (146 irreducible k-points) on 4 vCPUs (AMD EPYC).", "Together these used 71 vCPU-minutes."]}}